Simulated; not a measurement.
{"formula": "CaGe2O5", "space_group": "P-1", "property": "surface energy and band edges", "of": {"face": "(1 0 0)", "termination": "O, with Ca at 1.40 Å beneath it as cut"}, "method": {"name": "r²SCAN on a slab, with HSE06 for the band edges that are marked so", "program": "dft", "known_error": "In our tests on ten faces, ionisation energies were on average 0.4 eV off in HSE06 and 0.8 in r²SCAN, and up to 1.1 and 1.7 too low (MgO), and seven faces' affinities 0.3 and 0.4 eV off on average, and up to 0.9 and 1.2; the surface energy is untested."}, "notes": ["The band edges are the crystal's own, and leave out the face's states in the gap.", "The cut isn't flat, but goes round some atoms.", "The cut breaks 16.3 Ca–O (2.39 to 2.52 Å) and 5.4 Ge–O (1.97 Å) bonds per nm², for the two new faces together.", "The slab is bare and stoichiometric. A learned potential (PET-OMat) chose its cut and starting positions, from which r²SCAN relaxed it, with its middle held. A reconstruction may have been missed.", "The remaining notes are on the crystal's structure and ground state.", "The gap in r²SCAN is typically 20 to 30% too narrow, by our tests."], "structure": {"cell": {"a": 5.423, "b": 5.535, "c": 6.882, "alpha": 105.18, "beta": 101.94, "gamma": 106.74}, "sites": [["Ca", "2i", 0.3388, 0.6808, 0.2307], ["Ge", "1a", 0, 0, 0], ["Ge", "1b", 0, 0, 0.5], ["Ge", "2i", 0.3113, 0.6807, 0.742], ["O", "2i", 0.068, 0.9298, 0.2459], ["O", "2i", 0.0786, 0.685, 0.8848], ["O", "2i", 0.2597, 0.3571, 0.5811], ["O", "2i", 0.3, 0.8868, 0.5889], ["O", "2i", 0.3778, 0.2345, 0.0655]], "relaxed_in": "r²SCAN", "starting_structure": "a measured one from the Crystallography Open Database", "slab": {"atoms": 80, "thickness_A": 24.7, "surface_cell": {"a": 5.54, "b": 6.88, "gamma": 105.2}}}, "values": {"surface_energy_J_per_m2": 1.07, "ionisation_energy_eV": 7.7, "electron_affinity_eV": 4.23, "ionisation_energy_hse06_eV": 8.56, "electron_affinity_hse06_eV": 3.93, "gap_at_face_eV": 2.81, "filled_surface_states_above_valence_top_eV": 0.66, "tensile_surface_stress_averaged_over_directions_N_per_m": 2.0, "outer_atoms_move_out_from_slab_middle_A": {"O": -0.34}}, "ground_state": {"method": "r²SCAN", "program": "dft", "energy_above_hull_meV_per_atom": 0, "magnetic_order": "none"}, "run_times": {"this_property": ["The learned potential PET-OMat, first guess at the structure, which DFT may not use (16 atoms): 10 s on 4 vCPUs (Intel Xeon).", "The learned potential PET-OMat, screening and relaxations of candidate slabs, 3 runs (at most 128 atoms): from 1.9 min (1 face) to 10 min (18 faces) on 16 vCPUs, summing to 16 min.", "r²SCAN relaxation in a fixed cell, 6 runs (cell with vacuum): from 46 s (48 atoms, 9 k-points, 5 steps) to 2.5 min (96 atoms, 6 k-points, 6 steps) on 16 vCPUs (AMD EPYC), summing to 9.3 min.", "r²SCAN single point, 9 runs (cell with vacuum): from 8 s (48 atoms, 6 k-points) to 45 s (80 atoms, 12 k-points) on 16 vCPUs (AMD EPYC), summing to 3.3 min.", "r²SCAN single point, 3 runs (16 atoms): from 5 s to 6 s (both of those: 60 k-points) on 4 vCPUs (AMD EPYC), summing to 17 s.", "r²SCAN single point with band energies, 3 runs (cell with vacuum): from 99 s (80 atoms, 12 k-points, bands at 29 k-points) to 4.0 min (96 atoms, 9 k-points, bands at 20 k-points) on 16 vCPUs (AMD EPYC), summing to 8.4 min.", "r²SCAN single point with band energies, 2 runs (16 atoms, bands at 1 k-point): 4 s (36 k-points) and 5 s (48 k-points) on 4 vCPUs (AMD EPYC).", "HSE06 single point with band energies (16 atoms, 36 k-points, bands at 1 k-point): 53 s on 16 vCPUs (AMD EPYC).", "HSE06 single point, 3 runs (cell with vacuum): from 4.0 min (48 atoms, 6 k-points) to 46 min (64 atoms, 4 k-points) on 16 vCPUs (AMD EPYC), summing to 54 min.", "Together these used 25 vCPU-hours.", "These runs were for 3 cuts of its faces together."]}}